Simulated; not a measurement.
{"step": "Al(CH2CHCH2)(N(CH3)2)2* → Al(N(CH3)2)2* + CH2CHCH2*", "face": "RhAl(110)", "about": "Part of a network of reactions for the thermal atomic layer deposition of RhAl on itself. The slab was cut from the crystal at rev-vdW-DF2's lattice (a = 2.990 Å), and is 6.4 Å thick, with its lowest 50% of atoms held and Al and Rh outermost. In rev-vdW-DF2 it had the lowest surface energy of 8 endings of 5 low-index faces that aren't polar, each in its smallest cell, at chemical potentials midway between those of the film's equilibria with its two neighbouring solids. In rev-vdW-DF2's tests of this slab with Cl, CO and an adatom, a finer k-mesh than the energies' moved an energy of adsorption by up to 0.04 eV (2.3%), a wider cell (where the site was the same) by 0.009 eV (0.5%), and more held layers by 0.06 eV (3.7%), where the percentages are of those energies' mean size.", "method": "Plane-wave PAW DFT in our DFT code. rev-vdW-DF2 made the structures and vibrations, from starts that learned potentials proposed, and r²SCAN+rVV10, optB88-vdW and RPBE are single points on those structures. optB88-vdW is close kin to rev-vdW-DF2, so their agreement shows little, and RPBE has no dispersion, so it binds large fragments too weakly. A star marks what is adsorbed. Each fragment is alone in its cell on a clean face, where a film that grows is crowded and rough. Energies are electronic, with no zero-point energy unless they say so. The slab is Al56Rh56, with its lowest 56 atoms held, in a cell of 1.77 nm² by 25 Å, with a dipole correction. Its k-mesh is 2×2 shifted for structures and 2×2 shifted for energies, which are extrapolated from a Gaussian smearing of 0.2 eV. Each energy had a search for lower electronic states. rev-vdW-DF2's also tested for a magnet, and the other methods have spin only where it found one. Wavenumbers are with the slab held still, so by the reduced mass the stretch of a bond to one of its atoms is too low, by up to about half where that atom is much the lighter. Reactants and products are each at their lowest found, and apart, from runs that aren't among those timed here. Free molecules and solids were relaxed in rev-vdW-DF2 too, in cells and meshes of their own, and each method has one cutoff for them and the slab. Atoms count as bonded within 1.22 times the sum of their covalent radii plus 0.1 Å, and hollows of different stacking aren't told apart.", "search": "The learned potential PET-MAD began 32 scans, and refined the lowest, which it also tried at 24 other places. Another learned potential climbed from 32 copies of the lowest tops. DFT tried 3 of the lowest paths, and a lower one may exist. Moves between sites and conformers are taken to be faster than the step. One calculator jumped between all these structures, which is the likely cause of any warning on its trajectory's energy.", "known_errors": ["Against 15 barriers of small molecules on Ru, Rh, Ir and NiAl, derived from measurements (three are those of functionals that match molecular beams, one of them RPBE), the mean absolute error was 0.41 eV (46% of the mean size) in rev-vdW-DF2, 0.50 (55%) in r²SCAN+rVV10, 0.35 (39%) in optB88-vdW and 0.16 (18%) in RPBE. On average rev-vdW-DF2 put the 7 from the gas 0.56 eV (77%) too low, the 5 splittings on the surface 0.29 eV (31%) too low and the 3 recombinations 0.28 eV (22%) too high. In rev-vdW-DF2, 29 differences between them of over 0.2 eV (0.87 on average) were 58% off, and 86% had the right sign. So rev-vdW-DF2 missed our pass mark (0.2 eV and 25%, with differences under 50% off and 85% right in sign). RPBE met it. Trends between faces are barely tested. No measured case had a halogen, a precursor or a large ligand, or was on Mo or a silicide.", "In all 26 whole reactions that were checked against tabulated enthalpies (of metal halides, carbonyls and RuO₄), all four methods put the way from the gaseous precursor to the film too far uphill, by a mean 1.6 to 1.9 eV a molecule (47% to 57% of the mean size). Their spread doesn't show this error, and how it's shared among the steps is unknown.", "A random 162 steps were searched again on PET-MAD alone, about three times as hard and from another seed. In rev-vdW-DF2 its top was over 0.1 eV lower (about 14% of a typical barrier) in 24, and that much higher in 11. Only 10 of the lower ones were converged saddles that lead to the products, and those were at most 0.5 eV lower.", "As a test of the program alone, VASP made r²SCAN+rVV10 single points on the same structures for 1099 steps of smaller fragments without spin. Its barriers differed from our DFT code's by a mean 0.004 eV (0.6% of their mean size), and by at most 0.03."], "outcome": "The top is a saddle that was converged on DFT's forces, with a negative curvature along its mode. DFT relaxations from its two sides gave the structures before and after it. Those could stop at 0.05 eV/Å, so either may be a shelf and no true minimum.", "top_above_the_reactants_eV": {"rev-vdW-DF2": 0.72, "r²SCAN+rVV10": 0.61, "optB88-vdW": 0.82, "RPBE": 0.66, "range": "0.21 eV, 30% of their mean size (0.21 eV without RPBE)"}, "top_above_the_free_molecule_eV": {"rev-vdW-DF2": -2.49, "r²SCAN+rVV10": -2.88, "optB88-vdW": -2.47, "RPBE": -0.41, "range": "2.47 eV, 120% of their mean size (0.41 eV without RPBE)", "signs": "agree"}, "reaction_energy_eV": {"rev-vdW-DF2": -0.39, "r²SCAN+rVV10": -0.42, "optB88-vdW": -0.26, "RPBE": -0.5, "range": "0.24 eV, 61% of their mean size (0.16 eV without RPBE)", "signs": "agree"}, "rates": {"about": "By transition-state theory, at kT/h over the highest in free energy of the top and the two sides, with no tunnelling, diffusion or count of equivalent paths. Where two fragments meet, a constant is per site, and is to be multiplied by both coverages. The adsorbate's atoms vibrate harmonically on a rigid slab, with imaginary modes and those under 50 cm⁻¹ raised to that, which understates the entropy of what is loosely bound.", "°C": [200, 300, 400], "forward": {"rev-vdW-DF2_zero_point_change_to_the_top_eV": -0.06, "rev-vdW-DF2_prefactor_over_the_top_at_300_°C_per_s": "2.0e+13", "log10_rate_constant_per_s": {"rev-vdW-DF2": [6.2, 7.5, 8.4], "r²SCAN+rVV10": [7.4, 8.5, 9.2], "optB88-vdW": [5.2, 6.7, 7.7], "RPBE": [6.9, 8.0, 8.9], "range": [2.2, 1.8, 1.5], "range_without_RPBE": [2.2, 1.8, 1.5]}}, "backward": {"rev-vdW-DF2_zero_point_change_to_the_top_eV": -0.05, "rev-vdW-DF2_prefactor_over_the_top_at_300_°C_per_s": "3.9e+12", "log10_rate_constant_per_s": {"rev-vdW-DF2": [1.2, 3.2, 4.6], "r²SCAN+rVV10": [2.0, 3.9, 5.2], "optB88-vdW": [1.7, 3.6, 4.9], "RPBE": [0.8, 2.8, 4.3], "range": [1.2, 1.1, 0.9], "range_without_RPBE": [0.8, 0.7, 0.6]}}, "from_the_gas": {"about": "Of an ideal gas that is trapped at every collision, and then either leaves or takes this step, on 15 sites a nm².", "collisions_per_site_and_s_at_10_Pa": [6500.0, 5900.0, 5400.0], "log10_chance_per_collision": {"rev-vdW-DF2": [0.0, 0.0, 0.0], "r²SCAN+rVV10": [0.0, 0.0, 0.0], "optB88-vdW": [0.0, 0.0, 0.0], "RPBE": [-4.1, -4.8, -5.2], "range": [4.1, 4.8, 5.2], "range_without_RPBE": [0.0, 0.0, 0.0]}}}, "in_rev-vdW-DF2": {"apart": {"Al(CH2CHCH2)(N(CH3)2)2*": "Al to 2 Al and 1 Rh; C to 1 Rh (×2); N to 1 Al (×2)", "Al(N(CH3)2)2*": "Al to 2 Al and 2 Rh; N to 1 Al (×2)", "CH2CHCH2*": "C to 1 Rh (×3)"}, "along_the_path": {"before": {"eV_against_the_top_on_the_structures_mesh": -0.19, "parting_Al1–C2_Å": 2.04, "bonded": "Al to 2 Al and 1 Rh; C to 1 Rh (×2); N to 1 Al"}, "top": {"eV_against_the_top_on_the_structures_mesh": 0.0, "parting_Al1–C2_Å": 2.52, "bonded": "Al to 2 Al and 1 Rh; C to 1 Al; C to 1 Rh (×2); N to 1 Al"}, "after": {"eV_against_the_top_on_the_structures_mesh": -0.22, "parting_Al1–C2_Å": 3.84, "bonded": "Al to 2 Al and 2 Rh; C to 1 Al; C to 1 Rh (×2); N to 1 Al"}}, "at_the_top": {"bonds_to_the_slab_Å": {"Al1–Rh(s)": [2.4], "Al1–Al(s)": [2.79, 2.93], "C2–Al(s)": [2.15], "C5–Rh(s)": [2.31], "C7–Rh(s)": [2.24], "N14–Al(s)": [2.07]}, "own_bonds_Å": {"Al1–C2": 2.52, "C2–C5": 1.5, "C5–C7": 1.41, "Al1–N14": 1.95, "C10–N14": 1.48, "N14–C15": 1.48, "Al1–N23": 1.81, "C19–N23": 1.45, "N23–C24": 1.45}, "bader_charge_e": -0.32, "bader_charges_e": {"Al1": 2.2, "C2": -0.65, "C5": -0.13, "C7": -0.13, "C10": 0.3, "N14": -1.49, "C15": 0.28, "C19": 0.35, "N23": -1.4, "C24": 0.35}, "work_function_eV": {"clean": 5.02, "with_it": 4.37}, "d_band_centre_of_the_bonded_atoms_when_clean_eV": -1.62, "largest_move_of_a_slab_atom_Å": 0.29, "wavenumbers_cm-1": "116i 52 68 72 90 114 123 157 174 179 188 193 200 229 235 261 264 275 284 287 359 369 382 406 434 470 494 514 629 750 875 888 896 926 966 992 1020 1030 1050 1072 1076 1093 1121 1126 1132 1153 1203 1205 1250 1335 1368 1378 1390 1403 1408 1416 1417 1424 1426 1433 1445 1448 1452 1468 2836 2843 2870 2870 2880 2881 2885 2943 2944 2947 2956 2957 2957 2963 2976 3018 3101", "structure_Å": "Al1 0.00 0.00 2.13; C2 1.00 2.31 2.30; H3 0.66 3.33 2.50; H4 0.76 1.75 3.22; C5 2.49 2.26 2.06; H6 3.01 3.22 2.21; C7 3.29 1.11 2.17; H8 4.34 1.24 2.45; H9 2.84 0.19 2.54; C10 -2.23 1.85 2.95; H11 -1.97 1.88 4.02; H12 -1.72 2.68 2.43; H13 -3.32 2.01 2.84; N14 -1.85 0.56 2.34; C15 -2.63 -0.52 3.01; H16 -2.43 -0.53 4.09; H17 -2.36 -1.50 2.59; H18 -3.71 -0.37 2.85; C19 0.37 -0.29 4.96; H20 -0.08 -1.06 5.60; H21 -0.33 0.56 4.93; H22 1.29 0.06 5.47; N23 0.64 -0.79 3.62; C24 1.57 -1.91 3.66; H25 1.78 -2.29 2.65; H26 1.17 -2.75 4.25; H27 2.54 -1.63 4.12; Al(s) -2.02 0.53 0.28; Al(s) 0.44 2.18 0.23; Rh(s) 0.46 -0.41 -0.18; Rh(s) 2.99 1.39 -0.02"}}, "notes": ["Whatever has over nine atoms other than H is in a wider cell than the rest. Each energy is taken against its own cell's clean slab.", "No barrier was sought between the gas and its adsorbed state."], "run_times": ["a search for a fragment's poses with the learned potential PET-MAD (139 atoms): 1,277 s on 16 vCPUs (AMD EPYC).", "a search for a step's saddles with the learned potential PET-MAD (139 atoms): 1,893 s on 16 vCPUs (AMD EPYC).", "rev-vdW-DF2 search for a saddle and its ends in our DFT code, with the learned potential PET-MAD choosing the steps (139 atoms): 2,050 s on 16 vCPUs (Intel Xeon).", "rev-vdW-DF2 relaxation of a slab in our DFT code (112 atoms): 67 s on 16 vCPUs (AMD EPYC).", "rev-vdW-DF2 single point on a slab in our DFT code, with a search for lower electronic states, 3 runs (112 to 139 atoms): 44 to 496 s each on 16 vCPUs (AMD EPYC).", "r²SCAN+rVV10 single point on a slab in our DFT code, with a search for lower electronic states, 2 runs (112 to 139 atoms): 207 to 231 s each on 16 vCPUs (AMD EPYC).", "optB88-vdW single point on a slab in our DFT code, with a search for lower electronic states, 2 runs (112 to 139 atoms): 58 to 203 s each on 16 vCPUs (AMD EPYC, Intel Xeon).", "RPBE single point on a slab in our DFT code, with a search for lower electronic states, 2 runs (112 to 139 atoms): 45 to 146 s each on 16 vCPUs (AMD EPYC, Intel Xeon).", "searches for saddles and their ends with a learned potential, and not DFT (139 atoms): 29 s on one shared H100.", "rev-vdW-DF2 force constants of an adsorbate by finite differences in our DFT code, 5 runs (139 atoms): 760 to 1,261 s each on 16 vCPUs (AMD EPYC, Intel Xeon)."]}